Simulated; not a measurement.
{"formula": "ZnBeTe2", "space_group": "Pmn2_1", "property": "band gap", "method": {"name": "HSE06, without phonons or spin–orbit coupling, but for the values that name the coupling", "program": "dft", "known_error": "In our tests on 150 semiconductors to which it gave 1 to 4 eV, HSE06 missed the measured gap by 0.3 eV on average, and was up to about 1 eV too narrow in ionic ones."}, "notes": ["HSE06's band edges were sought on its k-mesh, at points where the ground state's bands lie at or near their edges, and where its own levels pointed to a narrower gap. So a place that symmetry doesn't fix is usually taken from those bands, and is only rough.", "The change that spin–orbit coupling makes to the gap is from HSE06 made self-consistent with it.", "In our tests on 16 gaps under 4 eV, HSE06 with the coupling was 0.2 eV narrower than measured on average, and it can be 1 eV narrower in an ionic crystal.", "Coordinates of k are in the reciprocal axes of the conventional cell."], "structure": {"cell": {"a": 4.121, "b": 7.19, "c": 6.796}, "sites": [["Zn", "2a", 0, 0.0901, 0], ["Be", "2a", 0, 0.4222, 0.4972], ["Te", "2a", 0, 0.1013, 0.3837], ["Te", "2a", 0, 0.4316, 0.8623]], "relaxed_in": "r²SCAN+rVV10", "starting_structure": "a calculated one from the Alexandria database"}, "values": {"band_gap_eV": 2.57, "gap_type": "indirect", "valence_top_at": "Γ", "conduction_bottom_at": "near k = (0.48, 0.5, 0.01)", "least_direct_gap_eV": 2.67, "least_direct_gap_at": "Γ", "band_gap_with_spin_orbit_eV": 2.3, "least_direct_gap_with_spin_orbit_eV": 2.42}, "ground_state": {"method": "r²SCAN+rVV10", "program": "dft", "energy_above_hull_meV_per_atom": 24, "band_gap_eV": 2.11, "band_gap_with_spin_orbit_eV": 1.86, "magnetic_order": "none"}, "run_times": {"this_property": ["HSE06 single point with band energies, 2 runs (8 atoms): 11 s (24 k-points, bands at 1 k-point) and 20 s (54 k-points, bands at 3 k-points) on 16 vCPUs (AMD EPYC).", "HSE06+SOC single point with band energies (8 atoms, 24 k-points, bands at 1 k-point): 66 s on 16 vCPUs (AMD EPYC).", "Together these used 26 vCPU-minutes."]}}